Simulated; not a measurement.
{"formula": "Zr2Se3", "space_group": "C2/m", "property": "Bader charges", "method": {"name": "r²SCAN, with Bader's analysis of the density", "program": "our DFT code", "known_error": "In our tests on over 100 crystals, our DFT code's and VASP's mean charges of an element differed by 0.01 e in the median, and by about 0.3 e at most, in perchlorates, where our DFT code's match a calculation with all the electrons."}, "notes": ["A Bader charge is not an oxidation state: in a salt it's usually smaller, and in an alloy it also counts how the atoms share the space.", "Our own script averages the atoms' charges, and gives any maximum of the density on a bond between two like atoms of a non-metal or metalloid to those atoms.", "Electrons between the atoms, as in an electride, count as an atom's unless the density has a maximum there.", "The remaining notes are on the crystal's structure and ground state.", "The crystal lies 12 meV per atom above another structure of this formula, one built by analogy with a form of Hf₂Se₃, in space group Cc."], "structure": {"cell": {"a": 6.541, "b": 11.31, "c": 6.65, "beta": 109.07}, "sites": [["Zr", "2a", 0, 0, 0], ["Zr", "2d", 0, 0.5, 0.5], ["Zr", "4g", 0, 0.3275, 0], ["Se", "4i", 0.2443, 0, 0.7473], ["Se", "8j", 0.2498, 0.3301, 0.7366]], "relaxed_in": "r²SCAN", "starting_structure": "a calculated one from the Materials Project"}, "values": {"mean_charges_e": {"Zr": 1.81, "Se": -1.21}, "mean_basin_volumes_Å3": {"Zr": 14.2, "Se": 29.3}}, "ground_state": {"method": "r²SCAN", "program": "our DFT code", "energy_above_hull_meV_per_atom": 12, "magnetic_order": "none"}, "run_times": {"this_property": ["Our DFT code, r²SCAN single point with Bader charges (10 atoms, 448 k-points): 11 s on 16 vCPUs (AMD EPYC)."]}}